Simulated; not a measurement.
{"formula": "VMoCr14", "space_group": "Cmmm", "property": "orbital make-up of the electronic states", "method": {"name": "r²SCAN, with Löwdin's projections of the states", "program": "our DFT code", "known_error": "In our tests on 61 crystals, our DFT code and VASP agreed within 0.05 eV on a centre and 1 point on a share nine times in ten, but another choice of orbitals often changes a share by 10 to 60% of itself, and typically moves a centre by 0.1 eV, or by 0.3 for an early metal's d and 0.7 for a metal's p."}, "notes": ["Our DFT code projects the states on free atoms' orbitals, made orthogonal by Löwdin's method, and our own script averages over energy, so counts and shares are approximate.", "A shell's centre is the mean energy of the middle 80% of its filled states, over all its element's atoms, and its marks are the means around their 10% and 90% points. Its count includes its share of the bonds, so a formally empty shell has one too.", "Energies are from the Fermi level, and states are counted down to −17 eV. A shell may have gaps between its marks, so its centre is a mean and needn't be a level. Weight in a distant band can pull a mark far out, and the centre too.", "Densities of states are of both spins, and are converged to about 5%, except beside narrow peaks and in dips. Those at the Fermi level are averaged over about 0.1 eV, so beside a steep edge they take in its tail.", "The rest of the states lies in shells that aren't named, such as most elements' outer s, or in no orbital, as between the atoms. Most metals' empty p shells aren't projected on, so their neighbours' counts and shares take in part of that weight.", "The remaining notes are on the crystal's structure and ground state.", "r²SCAN puts the magnetic metals Cr, Fe and Co too low in energy beside many of their compounds, so one that has been made can seem unstable, most of all where that element is among its competing phases.", "r²SCAN can give a metal moments that are too large, or that the real one lacks, and can choose the wrong order.", "r²SCAN's large moments on Cr made several metals' volumes over 5% too large in our tests."], "structure": {"cell": {"a": 5.945, "b": 8.412, "c": 8.414}, "sites": [["V", "2a", 0, 0, 0], ["Mo", "2b", 0.5, 0, 0], ["Cr", "2c", 0.5, 0, 0.5], ["Cr", "2d", 0, 0, 0.5], ["Cr", "4e", 0.25, 0.25, 0], ["Cr", "4f", 0.25, 0.25, 0.5], ["Cr", "8n", 0, 0.2489, 0.2531], ["Cr", "8o", 0.2494, 0, 0.2508]], "relaxed_in": "r²SCAN", "starting_structure": "a calculated one from the Alexandria database"}, "values": {"filled_shells": {"V 3d": {"electrons_per_atom": 3.9, "centre_eV": -1.48, "lower_mark_eV": -3.4, "upper_mark_eV": -0.4}, "Mo 4d": {"electrons_per_atom": 5.3, "centre_eV": -2.58, "lower_mark_eV": -4.1, "upper_mark_eV": -0.9}, "Cr 3d": {"electrons_per_atom": 5.0, "centre_eV": -2.16, "lower_mark_eV": -3.6, "upper_mark_eV": -1.0}}, "states_at_the_fermi_level_per_eV_per_atom": 0.19, "mean_states_per_eV_per_atom_in_ranges_from_the_fermi_level": {"−1.5 to 0 eV": 1.11, "−0.3 to 0 eV": 0.31, "0 to 0.3 eV": 0.16, "0 to 1.5 eV": 0.67}, "shares_at_the_fermi_level_percent": {"Cr 3d": 45, "V 3d": 11, "Mo 4d": 5, "the rest": 39}, "states_at_the_fermi_level_per_eV_per_atom_of_its_element": {"V 3d": 0.35, "Mo 4d": 0.17, "Cr 3d": 0.098}}, "ground_state": {"method": "r²SCAN", "program": "our DFT code", "energy_above_hull_meV_per_atom": 40, "magnetic_order": "ferrimagnetic"}, "notes_on_the_results": {"notes": ["Within 1.5 eV of the Fermi level the density of states, per eV and atom and averaged over about 0.1 eV, is highest (2.32) at −1.45 eV. Within 1.5 eV of the Fermi level it is lowest (0.14) at +0.30 eV."]}, "run_times": {"this_property": ["Our DFT code, r²SCAN single point with density of states (16 atoms, 320 k-points, 1,568-point k-mesh for the density of states, spin-polarised): 94 s on 16 vCPUs (AMD EPYC)."]}}